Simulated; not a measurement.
{"formula": "Hf2Ni3", "space_group": "I4/mmm", "property": "magnetic ground state among collinear orders", "method": {"name": "r²SCAN", "program": "dft", "known_error": "On metals of V to Ni other than oxides and halides in our tests, it told rightly whether a magnet has a net moment or is an antiferromagnet in 82 of 96, made strong magnets' net moments 14% too large on average, and gave moments to 13 of 22 that have no magnetic order. Its competing phases and elements may have used any of our builds. Put on one zero, their energies agreed within 0.13 meV per atom in nine of ten, but about one magnetic run in fifty ended in another state."}, "notes": ["The moments are spins alone, and a site's is that within a sphere whose radius is about 0.4 of its atom's shortest bond.", "A label such as Ni1 counts that element's sites, in the structure's order.", "The values with spin–orbit coupling rest on a further run, with no atom moved and the spins started along c. All the others leave it out.", "Plain r²SCAN's moments in the antiferromagnetic metals that we tested were about right where the measured ones are large, but 1 to 2 μB too high where those are about 2 μB or less. Plain r²SCAN also gives moments, small or large, to many metals that have no magnetic order."], "caution": "Some of these results are doubtful; see the notes after them.", "values": {"magnetic_order": "antiferromagnetic", "kind_of_order_is_decided_in_this_method": false, "net_moment_μB_per_formula_unit": 0.0, "site_moments_μB": {"Ni1": [0.28, -0.28]}, "with_spin_orbit": {"sizes_of_spin_moments_μB": {"Ni": {"from": 0.01, "to": 0.27}}}, "without_it_on_the_same_k_points": {"sizes_of_spin_moments_μB": {"Ni": {"from": 0.01, "to": 0.28}}}, "list_of_orders": [{"order": "the ground state's order (spins opposed in all of the Ni1–Ni1 pairs at 3.24 Å)", "energy_meV_per_magnetic_atom": -2.1}, {"order": "no moments", "energy_meV_per_magnetic_atom": 0}]}, "structure": {"cell": {"a": 3.241, "c": 13.958}, "sites": [["Hf", "4e", 0, 0, 0.3888], ["Ni", "2a", 0, 0, 0], ["Ni", "4e", 0, 0, 0.2009]], "relaxed_in": "r²SCAN", "starting_structure": "a calculated one from the Open Quantum Materials Database"}, "ground_state": {"method": "r²SCAN", "program": "dft", "energy_above_hull_meV_per_atom": 76}, "notes_on_the_results": {"notes": ["By their coarse meshes of k-points, the list's energies can be several meV off.", "The crystal's relaxation began in space group Cmcm with 10 atoms in the primitive cell, and ended within 0.03 Å of the higher symmetry of space group I4/mmm.", "The magnetic order is undecided, since the lowest states are too close to rank with confidence. The values are for one of them. Spins are opposed in all of the Ni1–Ni1 pairs at 3.24 Å and in none at 4.58 Å. The spins form alternating (1 −1 0) layers, 2.3 Å apart. Only some starts reach its moments, and DFT often gives such a metal moments that the real one lacks, so this one's may not be real.", "This is the lowest state found from ten collinear starts. The list's distances and energies, per magnetic atom, are from rougher runs with fewer k-points, on the structure relaxed from parallel spins. With the two compared states relaxed and with the full k-points, this state lies 1.8 meV per magnetic atom below the state without moments. The atoms that count as magnetic here are 1/3 of the Ni."]}}